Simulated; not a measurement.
{"formula": "La2Ru2Zn", "space_group": "C2/c", "property": "Mössbauer parameters", "of": {"nucleus": "99Ru"}, "method": {"name": "r²SCAN", "program": "dft", "known_error": "In our tests its isomer shifts missed 11 measured ones by 0.06 mm/s on average, of a range of 1.9."}, "notes": ["The parameters are for atoms at rest. Velocities are for the γ ray of 89.4 keV. The coupling is eQVzz, for the excited level's tabulated quadrupole moment Q of +231 mb (Stone, IAEA, INDC(NDS)-0833, 2021).", "The isomer shift is against Ru metal, from the density at the nucleus by a straight line that is fitted to the measured shifts of 11 sites. Four of those are complex ions, which we calculated in salts of our own choice. We haven't compared this nucleus's calculated couplings with measured ones.", "Where the asymmetry is near 1, the signs and Vzz's axis say little."], "values": {"sites": {"Ru": {"isomer_shift_mm_per_s": -0.15, "quadrupole_coupling_mm_per_s": -1.0, "Vzz_1e21_V_per_m2": -12.9, "asymmetry": 0.87, "Vzz_axis": "towards a neighbouring Ru"}}}, "structure": {"cell": {"a": 10.524, "b": 5.259, "c": 8.18, "beta": 106.38}, "sites": [["La", "8f", 0.1494, 0.1153, 0.1332], ["Ru", "8f", 0.1338, 0.3358, 0.53], ["Zn", "4e", 0, 0.5838, 0.25]], "relaxed_in": "r²SCAN", "starting_structure": "a calculated one from the Alexandria database"}, "ground_state": {"method": "r²SCAN", "program": "dft", "energy_above_hull_meV_per_atom": 48, "magnetic_order": "none"}, "notes_on_the_results": {"notes": ["By Löwdin's projections, Ru's d orbitals hold 7.59 electrons, and dxy + dx²−y² − (dxz + dyz)/2 − dz² is +0.09, with z along the axis of Vzz. These counts move charge from anions to cations, so they compare only between sites with like neighbours, and to about 0.03 electron. A positive imbalance makes Vzz more positive, but uneven p orbitals, which aren't counted, often outweigh it."]}, "run_times": {"this_property": ["r²SCAN single point with electric field gradients, 2 runs (10 atoms): 25 s (960 k-points) and 48 s (1,920 k-points) on 16 vCPUs (AMD EPYC).", "r²SCAN single point (10 atoms, 400 k-points): 23 s on 16 vCPUs (Intel Xeon).", "Together these used 26 vCPU-minutes."]}}